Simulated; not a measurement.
{"formula": "Sr3CoRuO6", "space_group": "C2/c", "property": "surface energy and band edges", "of": {"face": "(1 1 0)", "terminations": ["Sr, with O at 0.22 Å and O at 0.58 Å beneath it as cut", "O, with Sr at 0.20 Å and Co at 0.28 Å beneath it as cut"]}, "method": {"name": "r²SCAN+U (U = 2.3 eV on Co) on a slab", "program": "dft", "known_error": "Magnets with a gap are untested, and on ten faces of other crystals ionisation energies were on average 0.8 eV too low in r²SCAN and 0.4 eV off in HSE06, and up to 1.7 and 1.1 too low. No slab in those tests had a U."}, "notes": ["The slab was started in the crystal's magnetic order, and no other was tried at the face.", "The moments are sizes, for each element's outermost atoms, however deep those lie. Each is within a sphere whose radius is about 0.4 of its atom's shortest bond, so a change in that bond at the face changes the value by that alone.", "The cut breaks 22.2 Sr–O (2.49 to 2.76 Å), 4.4 Co–O (2.12 to 2.39 Å) and 2.2 Ru–O (2.04 Å) bonds per nm², for the two new faces together.", "The slab's two sides differ, so its energy and stress are their means, and any pair of numbers is in the order of the terminations.", "The slab is bare and stoichiometric. A learned potential (PET-OMat) chose its cut and starting positions, from which r²SCAN+U relaxed it, with its middle held. A reconstruction may have been missed.", "The remaining notes are on the crystal's structure and ground state.", "r²SCAN+U can choose the wrong magnetic order, or give one to a crystal that really has none.", "With a U, an order of the d orbitals can distort a crystal far more than it really does."], "caution": "Some of these results are doubtful; see the notes after them.", "values": {"mean_surface_energy_J_per_m2": 1.19, "ionisation_energy_eV": [2.75, 3.41], "electron_affinity_eV": [2.05, 2.71], "mean_tensile_surface_stress_averaged_over_directions_N_per_m": 0.2, "outer_atoms_move_out_from_slab_middle_A": [{"Sr": -0.22}, {"O": -0.06}], "moment_within_spheres_of_topmost_atoms_μB": [{"Ru": 0.94, "Co": 2.56}, {"Ru": 1.03, "Co": 2.35}], "their_moment_within_spheres_in_the_crystal_μB": [{"Ru": 1.1, "Co": 2.6}, {"Ru": 1.1, "Co": 2.6}]}, "structure": {"cell": {"a": 9.116, "b": 9.638, "c": 6.794, "beta": 92.68}, "sites": [["Sr", "4e", 0, 0.1148, 0.25], ["Sr", "8f", 0.1832, 0.4323, 0.3897], ["Co", "4e", 0, 0.7637, 0.25], ["Ru", "4c", 0.25, 0.25, 0], ["O", "8f", 0.0695, 0.3484, 0.0544], ["O", "8f", 0.1224, 0.0868, 0.9082], ["O", "8f", 0.2145, 0.3141, 0.7142]], "relaxed_in": "r²SCAN+U (U = 2.3 eV on Co)", "starting_structure": "a calculated one from the Materials Project", "slab": {"atoms": 132, "thickness_A": 19.9, "surface_cell": {"a": 9.34, "b": 9.65, "gamma": 91.4}}}, "ground_state": {"method": "r²SCAN+U", "program": "dft", "energy_above_hull_meV_per_atom": 0, "magnetic_order": "antiferromagnetic"}, "notes_on_the_results": {"notes": ["A calculation of the band edges in HSE06 failed.", "In the slab's middle, the orbitals that have a U started from the crystal's own filling. Near its faces they went on from a thinner slab's, which had started from that too. The free atoms were slightly shaken. Some or all of the outer Co ions ended in another filling than the crystal's. The outer ions' other fillings weren't searched, and one may lie lower.", "Another cut of this face gives 1.18 J/m², as the mean of its two sides.", "The remaining notes are on the crystal's structure and ground state.", "The crystal's relaxation began in space group R-3c with 22 atoms in the primitive cell, and didn't keep that symmetry.", "The crystal has moments on Ru, which has no U, and in our tests on such compounds the gap in r²SCAN+U was typically a third of HSE06's.", "The ground state leaves out spin–orbit coupling, which is strong on Ru, and can change or remove the moments, and with them the order and any gap."]}, "run_times": {"this_property": ["The learned potential PET-OMat, first guess at the structure, which DFT may not use (44 atoms): 10 s on 4 vCPUs (AMD EPYC).", "The learned potential PET-OMat, screening and relaxations of candidate slabs, 4 runs: from 1.7 min (at most 96 atoms, 1 face) to 9.5 min (at most 200 atoms, 9 faces) on 16 vCPUs, summing to 17 min.", "r²SCAN+U single point, 6 runs (spin-polarised, cell with vacuum): from 6.4 min (132 atoms, 15 k-points) to 2.0 h (220 atoms, 9 k-points) on 32 vCPUs (AMD EPYC), summing to 2.8 h.", "r²SCAN+U single point, 17 runs (spin-polarised): from 41 s (44 atoms, 54 k-points) to 39 min (132 atoms, 9 k-points, cell with vacuum) on 16 vCPUs, summing to 1.9 h.", "r²SCAN+U relaxation in a fixed cell, 9 runs (spin-polarised): from 6.0 min (44 atoms, 75 k-points, 6 steps) to 18 min (132 atoms, 8 k-points, cell with vacuum, 6 steps) on 16 vCPUs (AMD EPYC), summing to 98 min.", "r²SCAN+U relaxation in a fixed cell, 4 runs (spin-polarised, cell with vacuum): from 9.1 min (132 atoms, 9 k-points, 6 steps) to 32 min (220 atoms, 4 k-points, 10 steps) on 32 vCPUs (AMD EPYC), summing to 65 min.", "r²SCAN+U single point with band energies, 3 runs (spin-polarised, cell with vacuum): from 11 min (132 atoms, 15 k-points, bands at 17 k-points) to 24 min (220 atoms, 9 k-points, bands at 14 k-points) on 32 vCPUs (AMD EPYC), summing to 46 min.", "r²SCAN+U single point with band energies, 4 runs (spin-polarised): from 27 s (44 atoms, 18 k-points, bands at 1 k-point) to 14 min (132 atoms, 9 k-points, bands at 14 k-points, cell with vacuum) on 16 vCPUs (AMD EPYC), summing to 27 min.", "HSE06 single point with band energies (44 atoms, 18 k-points, bands at 4 k-points, spin-polarised): 2.4 min on 32 vCPUs (AMD EPYC).", "HSE06 single point, with its SCF unconverged, 4 runs (spin-polarised, cell with vacuum): from 26 min (88 atoms, 4 k-points) to 48 min (132 atoms, 4 k-points) on 32 vCPUs (AMD EPYC), summing to 2.5 h.", "HSE06 single point, out of memory (132 atoms, 4 k-points, spin-polarised, cell with vacuum): 96 s on 16 vCPUs (AMD EPYC).", "HSE06 single point, unfinished, 4 runs (88 atoms, spin-polarised, cell with vacuum): from 5.0 h to 6.3 h (both of those: 4 k-points) on 32 vCPUs (AMD EPYC), summing to 24 h.", "Together these used 1056 vCPU-hours.", "These runs were for 5 cuts of its faces together."]}}